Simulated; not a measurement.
{"formula": "Gd2Cl5", "space_group": "P2_1/m", "property": "refractive index and optical absorption", "method": {"name": "r²SCAN+rVV10 by independent particles, moved to HSE06's gap, without excitons, local fields, phonons or spin–orbit coupling", "program": "dft", "known_error": "We have no test on magnets, and in our tests on 54 other crystals with direct gaps over 1.2 eV, it missed the refractive index measured below the gap by 3% on average."}, "notes": ["In a magnet one shift for all transitions is crude, and those within an ion's own shell, which colour many such crystals, are missing. r²SCAN+rVV10 misplaces the f levels of Gd, so the transitions from or to them are unreliable.", "The onsets share the error of HSE06's gap. In our tests on 150 semiconductors to which it gave 1 to 4 eV, HSE06 missed the measured gap by 0.3 eV on average, and was up to about 1 eV too narrow in ionic ones.", "Coordinates of k are in the reciprocal axes of the conventional cell.", "The remaining notes are on the crystal's structure and ground state.", "r²SCAN+rVV10 can choose the wrong magnetic order, or give one to a crystal that really has none."], "caution": "The crystal's structure or ground state is in some doubt; see the notes after the results.", "values": {"refractive_index_at_long_wavelengths": 2.22, "electronic_permittivity": 4.92, "refractive_index_at_589_nm": 2.47, "refractive_index_at_589_nm_by_polarisation": {"at 18° from a": 1.99, "at 17° from c": 2.3, "along b": 3.01}, "birefringence_at_long_wavelengths": 0.332, "birefringence_at_589_nm": 1.016, "abbe_number": null, "onset_of_direct_absorption_at_1_per_μm_eV": 1.5, "onset_above_band_gap_eV": 0.14, "onset_of_direct_absorption_at_10_per_μm_eV": 2.01, "direct_absorption_at_589_nm_per_μm": 13, "efficiency_of_an_ideal_solar_cell_0.5_μm_thick_by_direct_absorption_percent": 27.8}, "structure": {"cell": {"a": 7.209, "b": 3.895, "c": 12.314, "beta": 88.71}, "sites": [["Gd", "2e", 0.0744, 0.25, 0.1617], ["Gd", "2e", 0.5749, 0.25, 0.6597], ["Cl", "2e", 0.1459, 0.25, 0.9299], ["Cl", "2e", 0.3116, 0.25, 0.4883], ["Cl", "2e", 0.6677, 0.25, 0.2716], ["Cl", "2e", 0.6539, 0.25, 0.8801], ["Cl", "2e", 0.9554, 0.25, 0.6779]], "relaxed_in": "r²SCAN+rVV10", "starting_structure": "a calculated one, made by putting other elements into a structure from the Materials Project or the Crystallography Open Database and relaxing it with the learned potential PET-OMat"}, "ground_state": {"method": "r²SCAN+rVV10", "program": "dft", "energy_above_hull_meV_per_atom": 0, "magnetic_order": "ferromagnetic", "kind_of_order_is_decided_in_this_method": false}, "notes_on_the_results": {"notes": ["Every transition is moved up by 0.33 eV, which makes the least direct gap 1.47 eV, as in HSE06. The band gap in HSE06 is 1.36 eV, and without a phonon or the flip of a spin nothing is absorbed between the two.", "The transition across r²SCAN+rVV10's least direct gap, at the zone-boundary point k = (0.5, 0, 0.5), is weak: its Kane energy 2|p|²/m is 0.80 eV, as a mean over polarisations. The first transition at that point whose mean Kane energy is 1 eV or more lies 1.03 eV higher.", "Some polarisation reaches 1 per μm at 1.47 eV, and at 1.90 eV all of them do, a spread of 0.43 eV. The first polarisation lies at 29° from a and the last at 26° from c, 85° apart.", "Up to 8 eV, the mean ε₂, smoothed by 0.1 eV, has a peak of 2.9 at 2.6 eV.", "Light of 589 nm lies above the direct gap, so the index there is the real part of a complex one, which we haven't tested and which can change fast with the wavelength. The mean index doesn't rise from 656 nm to 486, where it is 2.59 and 2.25, so it has no Abbe number.", "Sunlight (AM1.5G) offers 34.3 mA/cm² above the band gap of 1.36 eV, of which a film 500 nm thick on a mirror, with no reflection at its front, absorbs 28.4 by direct transitions. With only the radiative loss of a perfect absorber with that gap, a film's efficiency would be 27.8%.", "The remaining notes are on the crystal's structure and ground state.", "The crystal's strongest bonds, judged by their lengths, formed layers before its relaxation, and now form a three-dimensional network.", "The magnetic order is undecided, since the lowest states are too close to rank with confidence.", "At its size, the gap in r²SCAN+rVV10 is typically 20 to 40% too narrow, by our tests, and can be under half the real one."]}, "run_times": {"this_property": ["HSE06 single point with band energies (14 atoms, 30 k-points, bands at 8 k-points, spin-polarised): 44 s on 16 vCPUs (AMD EPYC 9R45).", "r²SCAN+rVV10 single point with independent-particle optics (14 atoms, 120 k-points, 198 bands, k·p interpolation between the k-points, spin-polarised): 72 s on 16 vCPUs (Intel Xeon).", "r²SCAN+rVV10 single point with independent-particle optics (14 atoms, 120 k-points, 1 k-point for the optics, 70 empty bands, spin-polarised): 64 s on 16 vCPUs (Intel Xeon).", "Together these used 48 vCPU-minutes."]}}